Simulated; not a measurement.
{"formula": "BaLaNi2As2", "space_group": "P-3m1", "property": "relaxed structure and formation energy", "method": {"name": "r²SCAN", "program": "dft", "known_error": "On compounds other than oxides and halides in our tests, it missed measured formation enthalpies by 0.06 eV per atom and volumes by 1.6% on average. Its competing phases and elements may have used one too. Put on one zero, their energies agreed within 0.13 meV per atom in nine of ten, but about one magnetic run in fifty ended in another state."}, "notes": ["A learned potential took the relaxation's first steps, and DFT finished it. No distortion of lower symmetry was looked for, except any that an order of spins or orbitals brings, so the crystal may be unstable against one.", "The hull is built from a list of measured and predicted phases of these elements, in the same method. Most of those were relaxed by a learned potential and then loosely by DFT, which in a few left the potential's cell as it was.", "In our tests the cohesive energies of 22 transition metals missed by 0.4 eV per atom on average, and a compound carries its elements' errors in proportion.", "The states at the Fermi level are averaged over about 0.1 eV.", "Our list of phases has no other structure of this formula, so none was compared."], "values": {"formation_energy_eV_per_atom": -1.014, "energy_above_hull_meV_per_atom": 44, "cohesive_energy_eV_per_atom": 4.52, "band_gap_eV": 0.0, "states_at_fermi_level_per_eV_per_atom": 0.33, "unenhanced_sommerfeld_coefficient_mJ_per_K2_per_mol_of_atoms": 0.78, "density_g_per_cm3": 6.77, "volume_Å3_per_atom": 22.23, "magnetic_order": "none", "dimensions_of_bonding": 3, "is_polar": false, "nearest_neighbours_Å": {"Ni–As": 2.4, "La–Ni": 3.14, "Ba–As": 3.39}, "neighbours": {"Ba": "6 As at 3.39 Å [BaAs₆ octahedron, angles 76 to 104°]", "La": "6 Ni at 3.14 Å and 6 As at 3.17 Å [LaAs₆ octahedron, angles 82 to 98°]", "Ni": "3 As at 2.40 Å and 3 La at 3.14 Å [NiAs₃ trigonal plane]", "As": "3 Ni at 2.40 Å, 3 La at 3.17 Å and 3 Ba at 3.39 Å [AsNi₃La₃Ba₃ tricapped trigonal prism]"}, "shortest_distances_of_other_pairs_Å": {"Ba–Ni": 3.42}, "lowest_mixture_of_other_formulas": [{"formula": "LaAs", "space_group": "Fm-3m", "share_of_atoms": 0.333, "formation_energy_eV_per_atom": -1.838, "structure_is_from": "the Materials Project"}, {"formula": "Ba5As4", "space_group": "Cmce", "share_of_atoms": 0.286, "formation_energy_eV_per_atom": -1.357, "structure_is_by_analogy": true}, {"formula": "Ni", "share_of_atoms": 0.262}, {"formula": "BaNi9As5", "space_group": "P6_3/mmc", "share_of_atoms": 0.119, "formation_energy_eV_per_atom": -0.484, "structure_is_from": "the Materials Project"}], "energy_above_that_mixture_meV_per_atom": 44}, "structure": {"cell": {"a": 4.148, "c": 8.948}, "sites": [["Ba", "1a", 0, 0, 0], ["La", "1b", 0, 0, 0.5], ["Ni", "2d", "1/3", "2/3", 0.2726], ["As", "2d", "1/3", "2/3", 0.7322]], "relaxed_in": "r²SCAN", "before_relaxation": {"source": "a calculated one from the Alexandria database", "space_group": "P-3m1", "cell": {"a": 4.181, "c": 8.961}, "sites": [["Ba", "1a", 0, 0, 0], ["La", "1b", 0, 0, 0.5], ["Ni", "2d", "1/3", "2/3", 0.2733], ["As", "2d", "1/3", "2/3", 0.73]]}}, "notes_on_the_results": {"notes": ["Through its 6 As, Ba shares faces with 2 La, edges with 6 Ba and 6 Ni, and corners with 12 La and 6 Ni. Through its 6 As, La shares faces with 2 Ba, edges with 6 La and 6 Ni, and corners with 12 Ba and 6 Ni. Through its 3 As, Ni shares edges with 3 Ba and 3 La, and corners with 3 Ba, 3 La and 6 Ni (Ni–As–Ni 120°).", "The formation energy is relative to bcc Ba, double hcp La, ferromagnetic fcc Ni and black As (not its usual form).", "No lower state came from starting with parallel spins."]}, "run_times": {"relaxation_and_ground_state": ["The learned potential PET-OMat, first guess at the structure, which DFT may not use (6 atoms): 11 s on 4 vCPUs (Intel Xeon).", "r²SCAN single point, 5 runs (6 atoms): from 8 s (243 k-points, light settings) to 18 s (882 k-points) on 4 vCPUs (AMD EPYC), summing to 59 s.", "r²SCAN relaxation (6 atoms, 405 k-points, 4 steps): 20 s on 4 vCPUs (AMD EPYC).", "r²SCAN single point with band energies (6 atoms, 450 k-points, bands at 212 k-points): 35 s on 4 vCPUs (AMD EPYC).", "Together these used 8.3 vCPU-minutes."]}}